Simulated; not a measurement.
{"formula": "C", "space_group": "R-3m", "property": "lattice thermal conductivity", "of": {"temperature_K": 300}, "method": {"name": "harmonic phonons by finite displacements in r²SCAN+rVV10", "program": "Our DFT code for the forces and phonopy 4.13 for the interpolation, with our own scripts for the force constants and sums", "known_error": "In our tests of r²SCAN, 11 of 136 crystals with a measured structure had an imaginary mode, and in 7 crystals whose lowest mode was at 20i to 73i cm⁻¹, VASP's lay within 9 cm⁻¹ of it."}, "notes": ["The electrons are smeared by 0.15 eV, which weakens any anomaly that comes from the Fermi surface.", "In a metal an imaginary mode can depend on the functional: in our test on a compound without moments, one of about 70i cm⁻¹ in r²SCAN was a real 75 in PBEsol.", "The k-points can move a metal's low modes far: in our tests a denser mesh raised one by half in one metal, and made a large imaginary one real in another.", "Wavevectors q are in the reciprocal axes of the conventional cell."], "caution": "The crystal's structure or ground state is in some doubt; see the notes after the results.", "structure": {"cell": {"a": 2.455, "c": 20.621}, "sites": [["C", "6c", 0, 0, 0.0811], ["C", "6c", 0, 0, 0.2523]], "relaxed_in": "r²SCAN+rVV10", "starting_structure": "a calculated one from the Materials Project"}, "values": {"conductivity_W_per_m_K": null}, "ground_state": {"method": "r²SCAN+rVV10", "program": "our DFT code", "energy_above_hull_meV_per_atom": 6, "magnetic_order": "none"}, "notes_on_the_results": {"notes": ["No conductivity was calculated, since the Boltzmann equation needs every phonon to be real.", "There are imaginary modes at 2 of the 8 wavevectors that were calculated. The lowest calculated mode is 34i cm⁻¹ at q = (0, 0, 3/2). It moves the atoms mostly perpendicular to c. So the crystal, as calculated, would distort at 0 K, unless zero-point motion prevents it. Heat can make such a structure stable, which harmonic phonons can't show.", "The remaining notes are on the crystal's structure and ground state.", "The crystal's relaxation moved far from the starting structure.", "Another structure of this formula, a measured one (COD 1200018) in space group R-3m too but with its atoms arranged differently, lies 6 meV per atom below the crystal.", "The ground state's bands, in r²SCAN+rVV10, touch or overlap only slightly, and that functional can close a real gap."]}, "run_times": {"this_property": ["Our DFT code, r²SCAN+rVV10 single point (4 atoms, 6,272 k-points): 11 s on 4 vCPUs (AMD EPYC).", "Our DFT code, r²SCAN+rVV10 single point, 35 runs: from 10 s (4 atoms, 6,272 k-points) to 88 s (16 atoms, 1,568 k-points) on 16 vCPUs, summing to 17 min.", "phonopy, phonon spectrum and thermal properties from given force constants (4 atoms): 2 s on 4 vCPUs (AMD EPYC).", "phonopy, phonon density of states from given force constants (4 atoms): 2 s on 4 vCPUs (AMD EPYC).", "Together these used 4.6 vCPU-hours."]}}